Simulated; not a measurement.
{"formula": "YSi", "space_group": "Cmcm", "property": "relaxed structure and ground state", "method": {"name": "optB86b-vdW", "program": "VASP 6.6.1", "in_general": "The crystal is relaxed with density functional theory in VASP, a plane-wave PAW code, using optB86b-vdW, a nonlocal van der Waals functional, with spin. DFT starts from a learned potential's guess (PET-MAD or PET-OMat) where that lies near the starting structure, and from the starting structure too where the guess goes far. A few collinear magnetic orders are tried wherever a moment survives, and the relaxation keeps the starting symmetry unless such an order lowers it. All this is at 0 K, for perfectly ordered crystals, without zero-point energy, spin–orbit coupling or a Hubbard U. VASP gives the energies, forces and stresses, and our own optimiser moves the atoms and the cell, with the stress corrected for the finite cutoff."}, "values": {"volume_Å3_per_atom": 21.41, "density_g_per_cm3": 4.54, "formation_energy_eV_per_atom": -0.897, "band_gap_eV": 0.0, "magnetic_order": "none"}, "structure": {"cell": {"a": 4.26, "b": 10.512, "c": 3.826}, "sites": [["Y", "4c", 0, 0.1408, 0.25], ["Si", "4c", 0, 0.4232, 0.25]], "relaxed_in": "optB86b-vdW", "starting_structure": "a calculated one from the Materials Project", "before_relaxation": {"space_group": "Cmcm", "cell": {"a": 4.287, "b": 10.568, "c": 3.834}, "sites": [["Y", "4c", 0, 0.1406, 0.25], ["Si", "4c", 0, 0.4245, 0.25]]}}, "notes_on_the_results": {"notes": ["Relaxed YSi: space group Cmcm, 4 atoms in the primitive cell, 21.41 Å³ per atom, 4.54 g/cm³", "Neighbours: Y has 7 Si (4 at 2.94, 1 at 2.97 and 2 at 3.13 Å) and 6 Y (2 at 3.52 and 4 at 3.67 Å). Si has 2 Si at 2.50 Å (100° apart) and 7 Y (4 at 2.94, 1 at 2.97 and 2 at 3.13 Å).", "Formation energy: −0.897 eV per atom, from hcp Y (space group P6_3/mmc) and Si (space group Fd-3m).", "Magnetism: no moments. No lower state came from starting with parallel spins.", "Band gap (optB86b-vdW): none, so it is a metal. The density of states at the Fermi level, averaged over about 0.1 eV, is 0.52 per eV per atom."]}, "run_times": {"this_calculation": ["VASP, optB86b-vdW single point, 3 runs (4 atoms, light settings): from 26 s (256 k-points) to 36 s (256 k-points, spin-polarised) on 16 vCPUs, summing to 89 s.", "The learned potential PET-OMat, finite-difference Hessian to precondition DFT's relaxation, 2 runs (4 atoms): 10 s each on 4 vCPUs (AMD EPYC).", "VASP, optB86b-vdW relaxation, 2 runs (4 atoms): 2.2 min (216 k-points, 4 steps) and 8.0 min (1,280 k-points, 6 steps) on 16 vCPUs.", "VASP, optB86b-vdW single point with band energies (4 atoms, 480 k-points, bands at 238 k-points): 65 s on 16 vCPUs (Intel Xeon).", "Together these used 3.4 vCPU-hours."]}}